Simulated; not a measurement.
{"formula": "ZnGeO3", "space_group": "R-3", "property": "vacancy", "of": {"defect": "O vacancy", "charge": 0}, "method": {"name": "r²SCAN supercell, relaxed in a fixed cell", "program": "dft", "known_error": "In 25 pure metals the vacancy's energy was 0.3 eV from the measured one on average and up to 1.1 eV off, and O's in twelve oxides 0.8 eV and up to 1.9; no alloy or metallic compound was checked, and of magnetic compounds only two oxides, whose O vacancies were 0.3 and 0.9 eV too high."}, "notes": ["It is in a supercell of 130 atoms that repeats every 11.3 Å.", "In the compound the chemical potential of O is at most its element's, and wherever it is lower, the vacancy costs less by as much.", "Only the neutral defect was calculated, though in a crystal with a gap a charged one may cost less.", "The remaining notes are on the crystal's structure and ground state.", "The gap in r²SCAN is typically 20 to 30% too narrow, by our tests."], "caution": "The crystal's structure or ground state is in some doubt; see the notes after the results.", "structure": {"cell": {"a": 4.966, "c": 13.852}, "sites": [["Zn", "6c", 0, 0, 0.1326], ["Ge", "6c", 0, 0, 0.3437], ["O", "18f", 0.015, 0.3765, 0.9237]], "relaxed_in": "r²SCAN", "starting_structure": "a calculated one from the Materials Project"}, "values": {"formation_energy_with_its_atom_put_in_its_element_eV": 4.87, "the_same_with_no_atom_moved_eV": 5.27, "element_as": "O₂ molecules", "change_of_net_moment_muB": 0.0}, "ground_state": {"method": "r²SCAN", "program": "dft", "energy_above_hull_meV_per_atom": 16, "magnetic_order": "none"}, "notes_on_the_results": {"notes": ["Relaxing moves the nearest atoms: 2 Ge by between 0.25 Å inwards and 0.17 Å outwards; 1 Zn by 0.39 Å inwards. The only distance that shortens by 0.4 Å or more, to under 3.6 Å, is Ge–Zn, from 3.33 to 2.70 Å.", "The crystal's gap in r²SCAN is 3.19 eV, and the vacancy leaves 2.0 electrons in it, about 1.3 eV above the valence band.", "A learned potential (PET-OMat) gave DFT its first guess. It also pushed the atoms around this vacancy to look for other minima, and the lowest that it reached in that way led DFT to the same energy as another starting structure. From the undistorted crystal, DFT reached the same energy.", "The remaining notes are on the crystal's structure and ground state.", "Learned potentials relaxed some other structures of this formula and put them higher, and DFT didn't calculate them, so one may still be lower."]}, "run_times": {"this_property": ["The learned potential PET-OMat, relaxations of a supercell with a vacancy (129 atoms, 1 defect position): 55 s on 16 vCPUs (AMD EPYC).", "r²SCAN relaxation in a fixed cell, 3 runs (129 atoms, 2×2×2 k-mesh): from 46 s (6 steps) to 3.1 min (13 steps) on 16 vCPUs (AMD EPYC), summing to 6.2 min.", "r²SCAN relaxation in a fixed cell (130 atoms, 2×2×2 k-mesh, 5 steps): 4 s on one H100 GPU.", "r²SCAN single point, 3 runs (129 atoms, 2×2×2 k-mesh, spin-polarised): 60 to 69 s each on 16 vCPUs (AMD EPYC), summing to 3.2 min.", "r²SCAN single point, 4 runs: from 11 s (10 atoms, 104 k-points) to 4.2 min (129 atoms, 2×2×2 k-mesh, spin-polarised) on 4 vCPUs (Intel Xeon 6975P-C), summing to 8.6 min.", "r²SCAN single point, 3 runs (129 atoms): from 4 s (2×2×2 k-mesh) to 6 s (3×3×3 k-mesh) on one H100 GPU, summing to 14 s.", "Together these used 3.3 vCPU-hours and 18 s of an H100.", "Its runs, timed or not, include those on the perfect crystal, but not any shared ones behind its element's energy."]}}